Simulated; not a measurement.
{"formula": "TlAgSe2", "space_group": "P6_3/mcm", "property": "relaxed structure and ground state", "method": {"name": "BLYP", "program": "dft", "in_general": "The crystal is relaxed with density functional theory in a plane-wave PAW code, using BLYP, a GGA functional, with spin. DFT starts from a learned potential's guess (PET-MAD or PET-OMat) where that lies near the starting structure, and from the starting structure too where the guess goes far. A few collinear magnetic orders are tried wherever a moment survives, and the relaxation keeps the starting symmetry unless such an order lowers it. All this is at 0 K, for perfectly ordered crystals, without zero-point energy, spin–orbit coupling, a Hubbard U or long-range dispersion forces."}, "caution": "Some of these results are doubtful; see the notes after them.", "structure": {"cell": {"a": 12.596, "c": 6.311}, "sites": [["Tl", "2a", 0, 0, 0.25], ["Tl", "4c", "1/3", "2/3", 0.25], ["Ag", "6g", 0.28, 0, 0.25], ["Se", "12i", 0.194, 0.388, 0]], "relaxed_in": "BLYP", "starting_structure": "a measured one from the Crystallography Open Database", "before_relaxation": {"space_group": "P-31m", "cell": {"a": 9.7, "c": 8.25}, "sites": [["Tl", "2e", 0, 0, 0.242], ["Tl", "4h", "1/3", "2/3", 0.242], ["Ag", "6k", 0.35, 0, 0.242], ["Se", "6i", 0.142, 0.858, 0], ["Se", "6j", 0.142, 0.858, 0.5]]}}, "values": {"volume_Å3_per_atom": 36.13, "density_g_per_cm3": 5.4, "formation_energy_eV_per_atom": -0.013, "band_gap_eV": 0.0, "magnetic_order": "none"}, "measured": ["The calculation began from the structure of COD 1509541 (Kristallografiya 10 199 1965)."], "notes_on_the_results": {"notes": ["Relaxed TlAgSe₂: space group P6_3/mcm, 24 atoms in the primitive cell, 36.13 Å³ per atom, 5.40 g/cm³", "The crystal began in space group P-31m with 24 atoms in the primitive cell, and ended within 0.03 Å of this higher symmetry.", "Neighbours: Tl1 has 2 Tl at 3.16 Å (180° apart) and 3 Ag at 3.53 Å. Tl2 has 2 Tl at 3.16 Å and 6 Se at 3.43 Å. Ag has 4 Se at 2.64 Å and 1 Tl at 3.53 Å [AgSe₄ square, angles 73 to 106°]. Se has 2 Ag at 2.64 Å (127° apart) and 2 Tl at 3.43 Å.", "DFT ends in this structure both from the starting structure and from a learned potential's guess.", "Formation energy: −0.013 eV per atom, from hcp Tl (space group P6_3/mmc), fcc Ag (space group Fm-3m) and trigonal Se (space group P3_121).", "Magnetism: no moments. No lower state came from starting with parallel spins.", "Band gap (BLYP): none, so it is a metal. The density of states at the Fermi level, averaged over about 0.1 eV, is 0.67 per eV per atom."], "on_the_method": {"caveats": ["This structure dates from 1965 and is probably wrong: it has flat rings of six Se, and most of its Tl has no bond to Se."]}}, "run_times": {"this_calculation": ["The learned potential PET-MAD, first guess at the structure, which DFT may not use (24 atoms): 13 s on 4 vCPUs (AMD EPYC).", "BLYP single point, 5 runs (24 atoms): from 35 s (54 k-points, light settings) to 2.5 min (54 k-points, spin-polarised, light settings) on 4 vCPUs, summing to 5.8 min.", "BLYP relaxation, 5 runs (24 atoms): from 12 s (24 k-points, 5 steps) to 51 s (80 k-points, 16 steps) on 16 vCPUs (AMD EPYC), summing to 2.4 min.", "BLYP single point with band energies (24 atoms, 112 k-points, bands at 58 k-points): 33 s on 16 vCPUs (AMD EPYC).", "Together these used 71 vCPU-minutes."]}}